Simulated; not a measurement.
{"fragment": "CH2NCH2CH2N", "formula": "C3H6N2", "face": "NiAl(110)", "about": "Part of a network of reactions for the thermal atomic layer deposition of NiAl on itself. The slab was cut from the crystal at rev-vdW-DF2's lattice (a = 2.881 Å), and is 6.2 Å thick, with its lowest 50% of atoms held and Al and Ni outermost. In rev-vdW-DF2 it had the lowest surface energy of 8 endings of 5 low-index faces that aren't polar, each in its smallest cell, at chemical potentials midway between those of the film's equilibria with its two neighbouring solids. In rev-vdW-DF2's tests of this slab with Cl, CO and an adatom, a finer k-mesh than the energies' moved an energy of adsorption by up to 0.02 eV (1.2%), a wider cell (where the site was the same) by 0.01 eV (1.1%), and more held layers by 0.04 eV (2.9%), where the percentages are of those energies' mean size.", "method": "Plane-wave PAW DFT. rev-vdW-DF2 made the structures and vibrations, from starts that learned potentials proposed, and r²SCAN+rVV10, optB88-vdW and RPBE are single points on those structures. optB88-vdW is close kin to rev-vdW-DF2, so their agreement shows little, and RPBE has no dispersion, so it binds large fragments too weakly. A star marks what is adsorbed. Each fragment is alone in its cell on a clean face, where a film that grows is crowded and rough. Energies are electronic, with no zero-point energy unless they say so. The slab is Al32Ni32, with its lowest 32 atoms held, in a cell of 0.94 nm² by 22.5 Å, with a dipole correction. Its k-mesh is 2×2 shifted for structures and 3×3 for energies, which are extrapolated from a Gaussian smearing of 0.2 eV. Each energy had a search for lower electronic states. rev-vdW-DF2's also tested for a magnet, and the other methods have spin only where it found one. Free molecules and solids were relaxed in rev-vdW-DF2 too, in cells and meshes of their own, and each method has one cutoff for them and the slab. Atoms count as bonded within 1.22 times the sum of their covalent radii plus 0.1 Å, and hollows of different stacking aren't told apart. Wavenumbers are with the slab held still, so by the reduced mass the stretch of a bond to one of its atoms is too low, by up to about half where that atom is much the lighter.", "search": "The learned potential PET-MAD relaxed 112 starts, which were made by docking it at random sites. It then tried 96 changes to the lowest. Another learned potential relaxed 144 more starts. DFT relaxed 5 of the proposed structures.", "known_errors": ["Against 9 binding energies of H, O and small molecules on Ru, Rh and Ir, derived from measurements, the mean absolute error was 0.33 eV (29% of the mean size) in rev-vdW-DF2, 0.49 (43%) in r²SCAN+rVV10, 0.33 (29%) in optB88-vdW and 0.29 (25%) in RPBE. In rev-vdW-DF2, all of them were too strong. RPBE's error is mostly that of NH₃ and two alkanes, which it binds too weakly or not at all. In rev-vdW-DF2, 7 differences between them of over 0.2 eV (0.61 on average) were 25% off, and 100% had the right sign. So rev-vdW-DF2 missed our pass mark (0.2 eV and 25%, with differences under 50% off and 85% right in sign). Trends between faces are barely tested. No measured case had a halogen, a precursor or a large ligand, or was on Mo or a compound.", "A random 75 early fragments were searched again, about three times as hard and from another seed. In rev-vdW-DF2 that found a state over 0.1 eV lower (3% of a mean formation energy) in 6 of them, by at most 0.8 eV. The larger ones among them had had about 50 to 65 starts on PET-MAD, where later ones have 112."], "first_starts_that_became_something_else_on_PET-MAD": {"CH2NCH2CN* + 2 H*": 11, "CH2NCH2CHN* + H*": 7, "cyclo[CH2CH2NCHN]* + H*": 5, "cyclo[CH2CH2NCHNH]*": 4}, "formation_energy_eV": {"reaction": "3 CH4(g) + 2 NH3(g) → CH2NCH2CH2N* + 6 H2(g)", "rev-vdW-DF2": 3.15, "r²SCAN+rVV10": 3.53, "optB88-vdW": 2.96, "RPBE": 5.21, "range": "2.25 eV, 61% of their mean size (0.57 eV without RPBE)", "signs": "agree"}, "in_rev-vdW-DF2": {"bonded": "C to 1 Al; N to 1 Al and 1 Ni; N to 2 Al and 1 Ni", "bonds_to_the_slab_Å": {"C1–Al(s)": [2.03], "N4–Al(s)": [1.92], "N4–Ni(s)": [2.05], "N11–Al(s)": [1.9, 1.91], "N11–Ni(s)": [1.99]}, "own_bonds_Å": {"C1–N4": 1.47, "N4–C5": 1.48, "C5–C8": 1.53, "C8–N11": 1.47}, "bader_charge_e": -2.54, "bader_charges_e": {"C1": -0.28, "N4": -1.27, "C5": 0.31, "C8": 0.33, "N11": -1.65}, "work_function_eV": {"clean": 4.89, "with_it": 4.22}, "d_band_centre_of_the_bonded_atoms_when_clean_eV": -1.53, "largest_move_of_a_slab_atom_Å": 0.17, "poses_and_their_eV_above_it_on_the_structures_mesh": [["C to 1 Al; N to 1 Al and 1 Ni; N to 2 Al and 1 Ni", 0.0], ["C to 1 Al; N to 1 Al and 1 Ni; N to 2 Al and 1 Ni", 0.06], ["C to 1 Al and 1 Ni; N to 1 Al and 1 Ni; N to 2 Al and 1 Ni", 0.17], ["N to 1 Al; N to 2 Al and 2 Ni", 0.24], ["C to 1 Ni; N to 1 Al and 1 Ni; N to 2 Al and 2 Ni", 0.44]], "structure_Å": "C1 0.00 0.00 1.90; H2 -0.64 0.70 2.47; H3 0.17 -0.90 2.52; N4 1.27 0.62 1.49; C5 2.36 0.49 2.48; H6 1.99 0.80 3.48; H7 3.18 1.18 2.18; C8 2.89 -0.94 2.50; H9 3.80 -1.00 3.13; H10 2.15 -1.63 2.94; N11 3.20 -1.34 1.11; Al(s) -0.68 -0.55 0.07; Al(s) 1.11 1.93 0.10; Ni(s) 1.93 -0.46 -0.12; Al(s) 2.79 -2.89 0.08; Al(s) 4.50 -0.52 0.00"}, "run_times": ["a search for a fragment's poses with the learned potential PET-MAD (75 atoms): 576 s on 16 vCPUs (Intel Xeon).", "relaxations with a learned potential, and not DFT (75 atoms): 27 s on one shared H100.", "rev-vdW-DF2 relaxation of a slab, 6 runs (64 to 75 atoms): 23 to 92 s each on 16 vCPUs (AMD EPYC, Intel Xeon).", "rev-vdW-DF2 single point on a slab, with a search for lower electronic states, 3 runs (64 to 75 atoms): 11 to 365 s each on 16 vCPUs (AMD EPYC, Intel Xeon).", "r²SCAN+rVV10 single point on a slab, with a search for lower electronic states, 2 runs (64 to 75 atoms): 71 to 98 s each on 16 vCPUs (AMD EPYC).", "optB88-vdW single point on a slab, with a search for lower electronic states, 2 runs (64 to 75 atoms): 18 to 51 s each on 16 vCPUs (AMD EPYC, Intel Xeon).", "RPBE single point on a slab, with a search for lower electronic states, 2 runs (64 to 75 atoms): 17 to 30 s each on 16 vCPUs (AMD EPYC, Intel Xeon).", "rev-vdW-DF2 force constants of an adsorbate by finite differences in the DFT code, 2 runs (75 atoms): 374 to 1,033 s each on 16 vCPUs (AMD EPYC, Intel Xeon)."]}